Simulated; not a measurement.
{"formula": "AgAlSe2", "space_group": "I-42d", "property": "an insulator's quasiparticle gap, with spin–orbit coupling", "method": {"name": "G₀W₀ with spin–orbit coupling, starting from the crystal as relaxed in r²SCAN", "program": "dft", "run_in": "G₀W₀ with spin–orbit coupling", "as_run": ["G₀W₀ from r²SCAN, by the DFT code, on the structure that r²SCAN relaxed in the DFT code, with the screening's full dependence on frequency and without phonons. Each band edge is then moved as spin–orbit coupling moves it in r²SCAN."], "by_quantity": ["band gap, least direct gap: G₀W₀ from r²SCAN, plus r²SCAN's shift by spin–orbit coupling"], "in_general": "One step of many-body perturbation theory corrects the band edges, usually r²SCAN's. With elements beyond Ni, each then moves as spin–orbit coupling moves it in r²SCAN. Excitons and phonons are left out. On 23 heavy-atom crystals it missed measured gaps by 0.2 eV on average and 0.9 at worst, mostly too wide. Beyond those, CsF's was 0.8 too narrow. Those tests extrapolated the basis, where this calculation takes the DFT code's correction for it, and their errors needn't hold where compact d or f levels form a band edge. The DFT code calculates the quasiparticle levels, and r²SCAN's with and without the coupling. Our own scripts extrapolate the first in k-points, apply the DFT code's correction for the incomplete basis, interpolate them onto the crystal's denser bands, and add the coupling's effect.", "caveats": ["No parameter was fitted to measurement, but r²SCAN is G₀W₀'s usual start here because it came nearest to measured gaps in tests, which may have included this crystal."]}, "notes": ["G₀W₀ from r²SCAN, by the DFT code, on the structure that r²SCAN relaxed in the DFT code, with the screening's full dependence on frequency and without phonons. Each band edge is then moved as spin–orbit coupling moves it in r²SCAN."], "caution": "Some of these results are doubtful; see the notes after them.", "structure": {"cell": {"a": 6, "c": 10.939}, "sites": [["Ag", "4a", 0, 0, 0], ["Al", "4b", 0, 0, 0.5], ["Se", "8d", 0.2876, 0.25, 0.125]], "relaxed_in": "r²SCAN", "starting_structure": "a measured one from the Crystallography Open Database"}, "values": {"band_gap_by_G₀W₀_plus_r²SCAN's_shift_by_spin–orbit_coupling_in_eV": 2.74, "least_direct_gap_by_G₀W₀_plus_r²SCAN's_shift_by_spin–orbit_coupling_in_eV": 2.74, "excess_of_the_least_direct_gap_over_the_band_gap_by_G₀W₀_plus_r²SCAN's_shift_by_spin–orbit_coupling_in_eV": 0}, "notes_on_the_results": {"notes": ["Band gap in G₀W₀, with spin–orbit coupling: 2.74 eV, direct, at Γ. Without the coupling the band gap is 2.77 eV. The steps and the error that follow are of that gap.", "In r²SCAN, G₀W₀'s two edge states lie 1.79 eV apart. With bare exact exchange in place of r²SCAN's exchange and correlation they would lie 8.5 eV apart, so screening takes back 5.8 eV. The quasiparticles' weights Z are 0.77 at the top and 0.81 at the bottom.", "Convergence: 32 k-points, with the screening and the empty bands cut off at 100 eV, give an unconverged 2.45 eV between the final edge states. Extrapolating the mesh, from 16 and 32 points, changes that by +0.04 eV. The DFT code's own correction for the incomplete basis, taken from two further runs on that finer mesh, one without it and one with it and with the program's own choice of bands and screening cutoff, changes those states' separation by +0.28 eV. The numerical error is about ±0.25 eV, mostly from the basis. That error's share from the basis isn't measured for this crystal, but is taken as 40% of the correction, and at least 0.25 eV.", "The compact d levels of Ag converge very slowly with the basis in GW, so where they form a band edge, the gap rests on the DFT code's correction for that basis, and may be off by a few tenths of an eV."], "on_the_method": {"caveats": ["The compact d levels of Ag converge very slowly with the basis in GW, so where they form a band edge, the gap rests on the DFT code's correction for that basis, and may be off by a few tenths of an eV.", "The numerical error is about ±0.25 eV, mostly from the basis. That error's share from the basis isn't measured for this crystal, but is taken as 40% of the correction, and at least 0.25 eV."], "uncertainty_of_the_calculation": {"band gap": "0.25 eV"}}}, "run_times": {"this_calculation": ["G₀W₀@r²SCAN quasiparticle energies with their ground state, 2 runs (8 atoms, 501 bands, 100 eV screening cutoff): 20 s (16 k-points) and 34 s (32 k-points) on 4 vCPUs (AMD EPYC).", "G₀W₀@r²SCAN quasiparticle energies without the basis correction, with their ground state (8 atoms, 32 k-points, 501 bands, 100 eV screening cutoff): 32 s on 4 vCPUs (AMD EPYC).", "G₀W₀@r²SCAN quasiparticle energies with the basis correction, with their ground state (8 atoms, 32 k-points, 315 bands, 101 eV screening cutoff): 28 s on 4 vCPUs (AMD EPYC).", "r²SCAN single point with band energies, 2 runs (8 atoms, 75 k-points): 5 s (bands at 1 k-point) and 6 s (bands at 6 k-points) on 4 vCPUs (AMD EPYC).", "r²SCAN+SOC single point with band energies (8 atoms, 75 k-points, with a search for the band edges over many further k-points): 17 s on 16 vCPUs (AMD EPYC).", "Together these used 13 vCPU-minutes."]}}